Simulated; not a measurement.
{"formula": "ZnSnN2", "space_group": "I-42d", "property": "phonon spectrum", "method": {"name": "harmonic phonons by finite displacements in r²SCAN", "program": "The DFT code for the forces and phonopy 4.13 for the interpolation, with our own scripts for the force constants and sums", "known_error": "In our tests of r²SCAN on insulators without moments, the highest optical frequency at Γ, without any longitudinal shift, was typically 1.3% from the measured one (91 crystals) and the entropy at 298 K 1.2% (62), with nine in ten within about 6 and 4%, but one soft polar mode was 30% too low."}, "notes": ["The force constants are from frozen waves at 10 distinct wavevectors, on a superlattice that is at least 13 Å across.", "The LO–TO splitting is from Born charges and ε∞ found by perturbation theory with r²SCAN.", "The optical frequencies at Γ are without the shift of the longitudinal modes.", "The sums over the modes are given whether or not the crystal survives to each temperature, and leave out anharmonicity and thermal expansion.", "An instability between the calculated wavevectors could be missed, as could a weak one to a uniform strain.", "The Debye temperature is that of a Debye spectrum with the same mean frequency, and can lie far from the usual one, which rests on the sound waves.", "The dispersion's lines are in the reciprocal axes of the conventional cell, and run from Γ up to the wave that doubles the primitive cell. A point with * is interpolated, which is least sure for the lowest branches, and can make a real mode imaginary. At ζ = 0 the longitudinal modes have their shift for that direction.", "Wavevectors q are in the reciprocal axes of the conventional cell.", "The values leave out spin–orbit coupling."], "caution": "The crystal's structure or ground state is in some doubt; see the notes after the results.", "values": {"has_imaginary_modes": false, "highest_frequency_cm-1": 690, "optical_frequencies_at_gamma_cm-1": [142, 142, 155, 155, 178, 178, 225, 225, 270, 437, 437, 440, 518, 521, 521, 561, 591, 622, 622, 635, 662], "highest_longitudinal_frequency_at_gamma_cm-1": 686, "frequencies_at_zone_boundary_cm-1": {"q = (1/2, 1/2, 0)": [89, 89, 101, 101, 119, 119, 160, 160, 216, 216, 257, 257, 441, 441, 463, 463, 534, 534, 573, 573, 630, 630, 658, 658], "q = (1/2, 0, 1/2)": [90, 113, 121, 131, 138, 143, 176, 177, 193, 196, 221, 238, 437, 466, 471, 491, 542, 557, 564, 599, 622, 640, 662, 665], "q = (0, 0, 1)": [104, 104, 113, 113, 143, 143, 145, 145, 184, 184, 255, 255, 440, 440, 502, 502, 526, 526, 586, 586, 616, 616, 680, 680]}, "dispersion_cm-1": {"(ζ, 0, 0)": {"ζ = 0": [0, 0, 0, 142, 142, 155, 155, 178, 179, 225, 228, 270, 437, 440, 470, 518, 521, 561, 573, 591, 622, 635, 659, 662], "ζ = 1/4*": [57, 64, 93, 136, 140, 150, 158, 176, 176, 223, 224, 258, 438, 452, 467, 510, 532, 553, 580, 593, 619, 642, 661, 661], "ζ = 1/2": [100, 107, 108, 117, 156, 160, 160, 177, 181, 216, 217, 236, 435, 466, 471, 491, 542, 556, 565, 604, 618, 640, 661, 666], "ζ = 3/4*": [99, 106, 118, 131, 137, 143, 151, 157, 198, 200, 234, 244, 438, 454, 483, 495, 531, 543, 577, 597, 617, 626, 672, 673], "ζ = 1": [104, 104, 113, 113, 143, 143, 145, 145, 184, 184, 255, 255, 440, 440, 502, 502, 526, 526, 586, 586, 616, 616, 680, 680]}, "(ζ, ζ, 0)": {"ζ = 0": [0, 0, 0, 142, 142, 155, 155, 178, 179, 225, 228, 270, 437, 440, 470, 518, 521, 561, 573, 591, 622, 635, 659, 662], "ζ = 1/8*": [28, 48, 76, 138, 146, 147, 155, 176, 176, 223, 228, 264, 439, 442, 470, 514, 526, 555, 579, 588, 626, 632, 661, 663], "ζ = 1/4": [54, 90, 124, 130, 136, 139, 158, 162, 177, 225, 237, 252, 442, 444, 472, 501, 535, 543, 579, 585, 627, 634, 658, 668], "ζ = 3/8*": [75, 100, 117, 121, 124, 128, 133, 179, 192, 224, 250, 253, 441, 443, 469, 478, 534, 536, 573, 580, 626, 635, 655, 665], "ζ = 1/2": [89, 89, 101, 101, 119, 119, 160, 160, 216, 216, 257, 257, 441, 441, 463, 463, 534, 534, 573, 573, 630, 630, 658, 658]}, "(0, 0, ζ)": {"ζ = 0": [0, 0, 0, 142, 142, 155, 155, 178, 178, 225, 225, 270, 437, 437, 518, 520, 521, 521, 561, 591, 622, 622, 662, 686], "ζ = 1/4*": [34, 34, 50, 140, 140, 153, 153, 172, 172, 231, 231, 264, 438, 438, 516, 518, 521, 521, 565, 591, 621, 621, 663, 688], "ζ = 1/2": [64, 64, 98, 134, 134, 149, 149, 159, 159, 242, 242, 246, 439, 439, 510, 513, 523, 523, 573, 591, 619, 619, 667, 690], "ζ = 3/4*": [89, 89, 123, 123, 143, 145, 145, 149, 149, 220, 251, 251, 440, 440, 504, 506, 525, 525, 581, 589, 617, 617, 673, 688], "ζ = 1": [104, 104, 113, 113, 143, 143, 145, 145, 184, 184, 255, 255, 440, 440, 502, 502, 526, 526, 586, 586, 616, 616, 680, 680]}}, "density_of_states": {"bin_width_cm-1": 40, "percent_of_modes": [0, 2, 10, 17, 7, 10, 4, 0, 0, 0, 3, 10, 4, 8, 8, 8, 8, 0]}, "mean_frequency_cm-1": 358, "mean_frequency_by_element_cm-1": {"Zn": 177, "Sn": 188, "N": 533}, "debye_temperature_of_the_mean_frequency_K": 686, "widest_gap_cm-1": 165, "branch_groups": [{"branches": 12, "range_cm-1": [0, 270], "kinetic_energy_percent": {"Zn": 48, "Sn": 46}}, {"branches": 8, "range_cm-1": [435, 604], "kinetic_energy_percent": {"N": 94}}, {"branches": 2, "range_cm-1": [616, 643], "kinetic_energy_percent": {"N": 94}}, {"branches": 2, "range_cm-1": [655, 690], "kinetic_energy_percent": {"N": 96}}], "zero_point_energy_meV_per_atom": 66.5, "vibrational_free_energy_meV_per_atom": {"50 K": 66, "100 K": 65, "200 K": 54, "298 K": 37, "600 K": -52, "1000 K": -226}, "vibrational_entropy_J_per_K_mol_atoms": {"50 K": 1.4, "100 K": 5.6, "200 K": 13.6, "298 K": 20.4, "600 K": 35.3, "1000 K": 47.4}, "isochoric_heat_capacity_J_per_K_mol_atoms": {"50 K": 3.5, "100 K": 8.6, "200 K": 15.0, "298 K": 18.9, "600 K": 23.1, "1000 K": 24.2}, "isochoric_specific_heat_at_298_K_J_per_g_K": 0.356, "mean_on_site_force_constant_N_per_m": {"Zn": 145, "Sn": 360, "N": 247}, "rms_displacement_along_one_axis_at_298_K_Å": {"Zn": 0.078, "Sn": 0.066, "N": 0.073}, "rms_displacement_along_one_axis_at_0_K_Å": {"Zn": 0.041, "Sn": 0.032, "N": 0.052}, "rms_displacement_by_axis_at_298_K_Å": {"Zn": {"c": 0.08, "perpendicular to c": 0.077}, "Sn": {"c": 0.065, "perpendicular to c": 0.066}, "N": {"c": 0.074, "perpendicular to c": 0.073}}}, "structure": {"cell": {"a": 4.745, "c": 9.575}, "sites": [["Zn", "4a", 0, 0, 0], ["Sn", "4b", 0, 0, 0.5], ["N", "8d", 0.2468, 0.25, 0.125]], "relaxed_in": "r²SCAN", "starting_structure": "a calculated one from the Open Quantum Materials Database"}, "ground_state": {"method": "r²SCAN", "program": "dft", "energy_above_hull_meV_per_atom": 8, "magnetic_order": "none"}, "notes_on_the_results": {"notes": ["The zone's boundary is listed only where a wave doubles the cell. The softest mode there has 75% of its kinetic energy on Sn and 16% on Zn. Sn moves furthest.", "The remaining notes are on the crystal's structure and ground state.", "The crystal lies 8 meV per atom above another structure of this formula, one from the Materials Project in space group Pna2_1.", "In r²SCAN, a gap as narrow as this crystal's is often half the real one, or less."]}, "run_times": {"this_property": ["r²SCAN single point (8 atoms, 864 k-points): 16 s on 4 vCPUs (AMD EPYC).", "r²SCAN single point, 68 runs: from 15 s (8 atoms, 864 k-points) to 1.9 min (32 atoms, 216 k-points) on 16 vCPUs, summing to 54 min.", "r²SCAN DFPT permittivity and Born charges with their ground state (8 atoms, 400 k-points, further k-points of its own for the field's response): 20 s on 16 vCPUs (AMD EPYC).", "phonopy, phonon spectrum and thermal properties from given force constants (8 atoms): 2 s on 4 vCPUs (AMD EPYC).", "phonopy, phonon density of states from given force constants (8 atoms): 2 s on 4 vCPUs (AMD EPYC).", "phonopy, phonon dispersion from given force constants (8 atoms): 2 s on 4 vCPUs (AMD EPYC).", "Together these used 15 vCPU-hours."]}}